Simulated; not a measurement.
{"formula": "Na4ThW4O16", "space_group": "I4_1/a", "property": "spin–orbit splittings at the band edges", "method": {"name": "r²SCAN with spin–orbit coupling", "program": "dft", "known_error": "In our tests on 11 semiconductors with no atom heavier than tellurium, r²SCAN's split-off energies were typically 5% under the measured ones (in Carrier and Wei, arXiv:cond-mat/0403409), while its gaps are usually too narrow, and its spin splittings have had only one test against measurement (Sakano et al., arXiv:1205.3005)."}, "notes": ["The bands, and so the gap, were made self-consistent with spin–orbit coupling, with no atom moved.", "The crystal has an inversion, which with time reversal keeps every level twofold, so no band's spins are split.", "The remaining notes are on the crystal's structure and ground state.", "In a wide-gap oxide of Ti, V, Nb, Ta, Mo or W, the gap in r²SCAN is typically 0 to 15% below the measured edge of absorption, by our tests."], "values": {"r²SCAN_gap_without_the_coupling_eV": 5.11, "r²SCAN_gap_with_the_coupling_eV": 5.05, "valence_top_at": "Γ", "conduction_bottom_at": "Γ", "valence_spin_splitting_meV": 0, "valence_spin_splitting_coefficient_α_eV_Å": 0, "conduction_spin_splitting_meV": 0, "conduction_spin_splitting_coefficient_α_eV_Å": 0}, "structure": {"origin_choice": 2, "cell": {"a": 11.504, "c": 11.752}, "sites": [["Na", "16f", 0.1199, 0.0317, 0.3447], ["Th", "4a", 0, 0.25, 0.125], ["W", "16f", 0.0913, 0.0677, 0.8675], ["O", "16f", 0.0402, 0.4099, 0.7964], ["O", "16f", 0.0604, 0.3634, 0.2875], ["O", "16f", 0.0867, 0.4281, 0.0585], ["O", "16f", 0.1815, 0.4556, 0.4816]], "relaxed_in": "r²SCAN", "starting_structure": "a measured one from the Crystallography Open Database"}, "ground_state": {"method": "r²SCAN", "program": "dft", "energy_above_hull_meV_per_atom": 0, "magnetic_order": "none"}, "notes_on_the_results": {"notes": ["Without the coupling, neither edge is a threefold level that lies clear of the other bands, so no split-off energy is given."]}, "run_times": {"this_property": ["r²SCAN+SOC single point with band energies (50 atoms, 16 k-points, with a search for the band edges over many further k-points): 99 s on 16 vCPUs (Intel Xeon)."]}}